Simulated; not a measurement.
{"series": "A molecule breaks one of a surface atom's bonds (the etchant: H₂O; the proton's relay: H₂O; the atom's end groups: F; the atom's bonds to the solid: 3; the kind of bond: an end group's)", "what_changes": "the surface and its site", "about": "These values are gathered from the members' own records, and the series may have further members that aren't given here. A pair of members is compared in the methods that have both. The methods disagree on it if two put it in opposite orders, each by more than any stated margin, and it's otherwise too close to tell if one is within that margin. Signs are counted likewise. A percentage is null where the mean size is within the margin. Agreement between methods doesn't show that they're right.", "quantities": [{"quantity": "the barrier from the lowest earlier minimum on the surface to the saddle, in eV", "methods_and_checks": ["Plane-wave PAW DFT on slabs in the DFT code, with no zero-point terms. A learned potential proposed the structures, r²SCAN+rVV10 converged them, and any other method is a single point on those. Where 17 saddles from the same search were set against experiments, mostly for small molecules on silicon and metals, r²SCAN+rVV10's energy from the gas was off by 0.38 eV on average (70% of their mean size), and too low in 16. Against seven measured activation energies of eliminations from silanes, halodisilanes and germanes in the gas, r²SCAN+rVV10 with zero-point terms was off by 0.18 eV on average (8%), and missed our mark on the changes between like reactions (0.28 eV off, or about 100% of their mean size). On those molecules ωB97M-V (7%) and CCSD(T) (5%) met our marks. The highest step of one atom's removal didn't predict the measured activation energies of eight whole etches of Si and SiO₂, and missed our mark. Three of those, all by halogens or their atoms, had a stage for which no path to a stable product was found, and the other five were off by 0.8 eV on average (about 80%). RPBE has no dispersion term, so can put a state that dispersion binds, as it does a large adsorbed molecule, far too high. The methods' agreement is therefore also counted without it. A value “on a cluster” is a hybrid's on the slab, corrected to the named method on a cluster that is cut from it, and so isn't independent of that hybrid's."], "members": [{"member": "Ge(111), with one F on each top Ge atom; site 1; (*Ge)₃GeF; bond to F", "r²SCAN+rVV10": 0.19, "CCSD(T) on a cluster": 0.15, "HSE06-D3(BJ)": 0.2, "rev-vdW-DF2": 0.16, "RPBE": 0.21, "ωB97M-V": 0.16}, {"member": "Si(111), with one F on each top Si atom; site 1; (*Si)₃SiF; bond to F", "note": "Its own record lists a doubt.", "r²SCAN+rVV10": 0.33, "CCSD(T) on a cluster": 0.34, "HSE06-D3(BJ)": 0.36, "rev-vdW-DF2": 0.31, "RPBE": 0.36, "ωB97M-V": 0.32}], "agreement": {"margin": 0.03, "all methods but CCSD(T) on a cluster and RPBE": {"on_each_member's_sign": {"agree": 2, "disagree": 0}, "on_each_pair's_order": {"agree": 1, "disagree": 0}}, "all methods": {"on_each_member's_sign": {"agree": 2, "disagree": 0}, "on_each_pair's_order": {"agree": 1, "disagree": 0}}, "HSE06-D3(BJ) against r²SCAN+rVV10": {"on_each_member's_sign": {"agree": 2, "disagree": 0}, "on_each_pair's_order": {"agree": 1, "disagree": 0}, "mean_difference": 0.02, "mean_absolute_difference_as_percent_of_the_mean_size": 7.7, "mean_absolute_difference_in_changes_between_members_as_percent_of_their_mean_size": 14.3}, "rev-vdW-DF2 against r²SCAN+rVV10": {"on_each_member's_sign": {"agree": 2, "disagree": 0}, "on_each_pair's_order": {"agree": 1, "disagree": 0}, "mean_difference": -0.025, "mean_absolute_difference_as_percent_of_the_mean_size": 9.6, "mean_absolute_difference_in_changes_between_members_as_percent_of_their_mean_size": 7.1}, "ωB97M-V against r²SCAN+rVV10": {"on_each_member's_sign": {"agree": 2, "disagree": 0}, "on_each_pair's_order": {"agree": 1, "disagree": 0}, "mean_difference": -0.02, "mean_absolute_difference_as_percent_of_the_mean_size": 7.7, "mean_absolute_difference_in_changes_between_members_as_percent_of_their_mean_size": 14.3}, "CCSD(T) on a cluster against r²SCAN+rVV10": {"on_each_member's_sign": {"agree": 2, "disagree": 0}, "on_each_pair's_order": {"agree": 1, "disagree": 0}, "mean_difference": -0.015, "mean_absolute_difference_as_percent_of_the_mean_size": 9.6, "mean_absolute_difference_in_changes_between_members_as_percent_of_their_mean_size": 35.7}, "RPBE against r²SCAN+rVV10": {"on_each_member's_sign": {"agree": 2, "disagree": 0}, "on_each_pair's_order": {"agree": 1, "disagree": 0}, "mean_difference": 0.025, "mean_absolute_difference_as_percent_of_the_mean_size": 9.6, "mean_absolute_difference_in_changes_between_members_as_percent_of_their_mean_size": 7.1}}}, {"quantity": "the largest rise on the whole way from the reactants to the products, any desorption included, in eV", "methods_and_checks": ["Plane-wave PAW DFT on slabs in the DFT code, with no zero-point terms. A learned potential proposed the structures, r²SCAN+rVV10 converged them, and any other method is a single point on those. Where 17 saddles from the same search were set against experiments, mostly for small molecules on silicon and metals, r²SCAN+rVV10's energy from the gas was off by 0.38 eV on average (70% of their mean size), and too low in 16. Against seven measured activation energies of eliminations from silanes, halodisilanes and germanes in the gas, r²SCAN+rVV10 with zero-point terms was off by 0.18 eV on average (8%), and missed our mark on the changes between like reactions (0.28 eV off, or about 100% of their mean size). On those molecules ωB97M-V (7%) and CCSD(T) (5%) met our marks. The highest step of one atom's removal didn't predict the measured activation energies of eight whole etches of Si and SiO₂, and missed our mark. Three of those, all by halogens or their atoms, had a stage for which no path to a stable product was found, and the other five were off by 0.8 eV on average (about 80%). RPBE has no dispersion term, so can put a state that dispersion binds, as it does a large adsorbed molecule, far too high. The methods' agreement is therefore also counted without it. A value “on a cluster” is a hybrid's on the slab, corrected to the named method on a cluster that is cut from it, and so isn't independent of that hybrid's."], "members": [{"member": "Ge(111), with one F on each top Ge atom; site 1; (*Ge)₃GeF; bond to F", "note": "It includes the relay's own desorption.", "r²SCAN+rVV10": 1.43, "CCSD(T) on a cluster": 1.09, "HSE06-D3(BJ)": 1.13, "rev-vdW-DF2": 1.27, "RPBE": 0.39, "ωB97M-V": 1.19}, {"member": "Si(111), with one F on each top Si atom; site 1; (*Si)₃SiF; bond to F", "note": "Its own record lists a doubt. It includes the relay's own desorption.", "r²SCAN+rVV10": 1.15, "CCSD(T) on a cluster": 0.85, "HSE06-D3(BJ)": 0.91, "rev-vdW-DF2": 0.99, "RPBE": 0.54, "ωB97M-V": 0.99}], "agreement": {"margin": 0.03, "all methods but CCSD(T) on a cluster and RPBE": {"on_each_member's_sign": {"agree": 2, "disagree": 0}, "on_each_pair's_order": {"agree": 1, "disagree": 0}}, "all methods": {"on_each_member's_sign": {"agree": 2, "disagree": 0}, "on_each_pair's_order": {"agree": 0, "disagree": 1}}, "HSE06-D3(BJ) against r²SCAN+rVV10": {"on_each_member's_sign": {"agree": 2, "disagree": 0}, "on_each_pair's_order": {"agree": 1, "disagree": 0}, "mean_difference": -0.27, "mean_absolute_difference_as_percent_of_the_mean_size": 20.9, "mean_absolute_difference_in_changes_between_members_as_percent_of_their_mean_size": 21.4}, "rev-vdW-DF2 against r²SCAN+rVV10": {"on_each_member's_sign": {"agree": 2, "disagree": 0}, "on_each_pair's_order": {"agree": 1, "disagree": 0}, "mean_difference": -0.16, "mean_absolute_difference_as_percent_of_the_mean_size": 12.4, "mean_absolute_difference_in_changes_between_members_as_percent_of_their_mean_size": 0.0}, "ωB97M-V against r²SCAN+rVV10": {"on_each_member's_sign": {"agree": 2, "disagree": 0}, "on_each_pair's_order": {"agree": 1, "disagree": 0}, "mean_difference": -0.2, "mean_absolute_difference_as_percent_of_the_mean_size": 15.5, "mean_absolute_difference_in_changes_between_members_as_percent_of_their_mean_size": 28.6}, "CCSD(T) on a cluster against r²SCAN+rVV10": {"on_each_member's_sign": {"agree": 2, "disagree": 0}, "on_each_pair's_order": {"agree": 1, "disagree": 0}, "mean_difference": -0.32, "mean_absolute_difference_as_percent_of_the_mean_size": 24.8, "mean_absolute_difference_in_changes_between_members_as_percent_of_their_mean_size": 14.3}, "RPBE against r²SCAN+rVV10": {"on_each_member's_sign": {"agree": 2, "disagree": 0}, "on_each_pair's_order": {"agree": 0, "disagree": 1}, "mean_difference": -0.825, "mean_absolute_difference_as_percent_of_the_mean_size": 64.0, "mean_absolute_difference_in_changes_between_members_as_percent_of_their_mean_size": 153.6}}}, {"quantity": "the saddle's energy from the gas, in eV", "methods_and_checks": ["Plane-wave PAW DFT on slabs in the DFT code, with no zero-point terms. A learned potential proposed the structures, r²SCAN+rVV10 converged them, and any other method is a single point on those. Where 17 saddles from the same search were set against experiments, mostly for small molecules on silicon and metals, r²SCAN+rVV10's energy from the gas was off by 0.38 eV on average (70% of their mean size), and too low in 16. Against seven measured activation energies of eliminations from silanes, halodisilanes and germanes in the gas, r²SCAN+rVV10 with zero-point terms was off by 0.18 eV on average (8%), and missed our mark on the changes between like reactions (0.28 eV off, or about 100% of their mean size). On those molecules ωB97M-V (7%) and CCSD(T) (5%) met our marks. The highest step of one atom's removal didn't predict the measured activation energies of eight whole etches of Si and SiO₂, and missed our mark. Three of those, all by halogens or their atoms, had a stage for which no path to a stable product was found, and the other five were off by 0.8 eV on average (about 80%). RPBE has no dispersion term, so can put a state that dispersion binds, as it does a large adsorbed molecule, far too high. The methods' agreement is therefore also counted without it. A value “on a cluster” is a hybrid's on the slab, corrected to the named method on a cluster that is cut from it, and so isn't independent of that hybrid's."], "members": [{"member": "Ge(111), with one F on each top Ge atom; site 1; (*Ge)₃GeF; bond to F", "r²SCAN+rVV10": -1.1, "CCSD(T) on a cluster": -0.79, "HSE06-D3(BJ)": -0.83, "rev-vdW-DF2": -0.99, "RPBE": 0.02, "ωB97M-V": -0.9}, {"member": "Si(111), with one F on each top Si atom; site 1; (*Si)₃SiF; bond to F", "note": "Its own record lists a doubt.", "r²SCAN+rVV10": -0.54, "CCSD(T) on a cluster": -0.26, "HSE06-D3(BJ)": -0.32, "rev-vdW-DF2": -0.43, "RPBE": 0.54, "ωB97M-V": -0.41}], "agreement": {"margin": 0.03, "all methods but CCSD(T) on a cluster and RPBE": {"on_each_member's_sign": {"agree": 2, "disagree": 0}, "on_each_pair's_order": {"agree": 1, "disagree": 0}}, "all methods": {"on_each_member's_sign": {"agree": 0, "disagree": 1, "too_close_to_tell": 1}, "on_each_pair's_order": {"agree": 1, "disagree": 0}}, "HSE06-D3(BJ) against r²SCAN+rVV10": {"on_each_member's_sign": {"agree": 2, "disagree": 0}, "on_each_pair's_order": {"agree": 1, "disagree": 0}, "mean_difference": 0.245, "mean_absolute_difference_as_percent_of_the_mean_size": 29.9, "mean_absolute_difference_in_changes_between_members_as_percent_of_their_mean_size": 8.9}, "rev-vdW-DF2 against r²SCAN+rVV10": {"on_each_member's_sign": {"agree": 2, "disagree": 0}, "on_each_pair's_order": {"agree": 1, "disagree": 0}, "mean_difference": 0.11, "mean_absolute_difference_as_percent_of_the_mean_size": 13.4, "mean_absolute_difference_in_changes_between_members_as_percent_of_their_mean_size": 0.0}, "ωB97M-V against r²SCAN+rVV10": {"on_each_member's_sign": {"agree": 2, "disagree": 0}, "on_each_pair's_order": {"agree": 1, "disagree": 0}, "mean_difference": 0.165, "mean_absolute_difference_as_percent_of_the_mean_size": 20.1, "mean_absolute_difference_in_changes_between_members_as_percent_of_their_mean_size": 12.5}, "CCSD(T) on a cluster against r²SCAN+rVV10": {"on_each_member's_sign": {"agree": 2, "disagree": 0}, "on_each_pair's_order": {"agree": 1, "disagree": 0}, "mean_difference": 0.295, "mean_absolute_difference_as_percent_of_the_mean_size": 36.0, "mean_absolute_difference_in_changes_between_members_as_percent_of_their_mean_size": 5.4}, "RPBE against r²SCAN+rVV10": {"on_each_member's_sign": {"agree": 0, "disagree": 1, "too_close_to_tell": 1}, "on_each_pair's_order": {"agree": 1, "disagree": 0}, "mean_difference": 1.1, "mean_absolute_difference_as_percent_of_the_mean_size": 134.1, "mean_absolute_difference_in_changes_between_members_as_percent_of_their_mean_size": 7.1}}}, {"quantity": "the adsorption energy, in eV", "methods_and_checks": ["Plane-wave PAW DFT on slabs in the DFT code, with no zero-point terms. A learned potential proposed the structures, r²SCAN+rVV10 converged them, and any other method is a single point on those. Where 17 saddles from the same search were set against experiments, mostly for small molecules on silicon and metals, r²SCAN+rVV10's energy from the gas was off by 0.38 eV on average (70% of their mean size), and too low in 16. Against seven measured activation energies of eliminations from silanes, halodisilanes and germanes in the gas, r²SCAN+rVV10 with zero-point terms was off by 0.18 eV on average (8%), and missed our mark on the changes between like reactions (0.28 eV off, or about 100% of their mean size). On those molecules ωB97M-V (7%) and CCSD(T) (5%) met our marks. The highest step of one atom's removal didn't predict the measured activation energies of eight whole etches of Si and SiO₂, and missed our mark. Three of those, all by halogens or their atoms, had a stage for which no path to a stable product was found, and the other five were off by 0.8 eV on average (about 80%). RPBE has no dispersion term, so can put a state that dispersion binds, as it does a large adsorbed molecule, far too high. The methods' agreement is therefore also counted without it. A value “on a cluster” is a hybrid's on the slab, corrected to the named method on a cluster that is cut from it, and so isn't independent of that hybrid's."], "members": [{"member": "Ge(111), with one F on each top Ge atom; site 1; (*Ge)₃GeF; bond to F", "r²SCAN+rVV10": -1.29, "CCSD(T) on a cluster": -0.94, "HSE06-D3(BJ)": -1.04, "rev-vdW-DF2": -1.15, "RPBE": -0.19, "ωB97M-V": -1.06}, {"member": "Si(111), with one F on each top Si atom; site 1; (*Si)₃SiF; bond to F", "note": "Its own record lists a doubt.", "r²SCAN+rVV10": -0.88, "CCSD(T) on a cluster": -0.6, "HSE06-D3(BJ)": -0.68, "rev-vdW-DF2": -0.74, "RPBE": 0.18, "ωB97M-V": -0.73}], "agreement": {"margin": 0.03, "all methods but CCSD(T) on a cluster and RPBE": {"on_each_member's_sign": {"agree": 2, "disagree": 0}, "on_each_pair's_order": {"agree": 1, "disagree": 0}}, "all methods": {"on_each_member's_sign": {"agree": 1, "disagree": 1}, "on_each_pair's_order": {"agree": 1, "disagree": 0}}, "HSE06-D3(BJ) against r²SCAN+rVV10": {"on_each_member's_sign": {"agree": 2, "disagree": 0}, "on_each_pair's_order": {"agree": 1, "disagree": 0}, "mean_difference": 0.225, "mean_absolute_difference_as_percent_of_the_mean_size": 20.7, "mean_absolute_difference_in_changes_between_members_as_percent_of_their_mean_size": 12.2}, "rev-vdW-DF2 against r²SCAN+rVV10": {"on_each_member's_sign": {"agree": 2, "disagree": 0}, "on_each_pair's_order": {"agree": 1, "disagree": 0}, "mean_difference": 0.14, "mean_absolute_difference_as_percent_of_the_mean_size": 12.9, "mean_absolute_difference_in_changes_between_members_as_percent_of_their_mean_size": 0.0}, "ωB97M-V against r²SCAN+rVV10": {"on_each_member's_sign": {"agree": 2, "disagree": 0}, "on_each_pair's_order": {"agree": 1, "disagree": 0}, "mean_difference": 0.19, "mean_absolute_difference_as_percent_of_the_mean_size": 17.5, "mean_absolute_difference_in_changes_between_members_as_percent_of_their_mean_size": 19.5}, "CCSD(T) on a cluster against r²SCAN+rVV10": {"on_each_member's_sign": {"agree": 2, "disagree": 0}, "on_each_pair's_order": {"agree": 1, "disagree": 0}, "mean_difference": 0.315, "mean_absolute_difference_as_percent_of_the_mean_size": 29.0, "mean_absolute_difference_in_changes_between_members_as_percent_of_their_mean_size": 17.1}, "RPBE against r²SCAN+rVV10": {"on_each_member's_sign": {"agree": 1, "disagree": 1}, "on_each_pair's_order": {"agree": 1, "disagree": 0}, "mean_difference": 1.08, "mean_absolute_difference_as_percent_of_the_mean_size": 99.5, "mean_absolute_difference_in_changes_between_members_as_percent_of_their_mean_size": 9.8}}}, {"quantity": "the reaction energy, in eV", "methods_and_checks": ["Plane-wave PAW DFT on slabs in the DFT code, with no zero-point terms. A learned potential proposed the structures, r²SCAN+rVV10 converged them, and any other method is a single point on those. Where 17 saddles from the same search were set against experiments, mostly for small molecules on silicon and metals, r²SCAN+rVV10's energy from the gas was off by 0.38 eV on average (70% of their mean size), and too low in 16. Against seven measured activation energies of eliminations from silanes, halodisilanes and germanes in the gas, r²SCAN+rVV10 with zero-point terms was off by 0.18 eV on average (8%), and missed our mark on the changes between like reactions (0.28 eV off, or about 100% of their mean size). On those molecules ωB97M-V (7%) and CCSD(T) (5%) met our marks. The highest step of one atom's removal didn't predict the measured activation energies of eight whole etches of Si and SiO₂, and missed our mark. Three of those, all by halogens or their atoms, had a stage for which no path to a stable product was found, and the other five were off by 0.8 eV on average (about 80%). RPBE has no dispersion term, so can put a state that dispersion binds, as it does a large adsorbed molecule, far too high. The methods' agreement is therefore also counted without it. A value “on a cluster” is a hybrid's on the slab, corrected to the named method on a cluster that is cut from it, and so isn't independent of that hybrid's."], "members": [{"member": "Ge(111), with one F on each top Ge atom; site 1; (*Ge)₃GeF; bond to F", "r²SCAN+rVV10": 0.14, "CCSD(T) on a cluster": 0.06, "HSE06-D3(BJ)": 0.09, "rev-vdW-DF2": 0.12, "RPBE": 0.19, "ωB97M-V": 0.12}, {"member": "Si(111), with one F on each top Si atom; site 1; (*Si)₃SiF; bond to F", "note": "Its own record lists a doubt.", "r²SCAN+rVV10": 0.28, "CCSD(T) on a cluster": 0.24, "HSE06-D3(BJ)": 0.23, "rev-vdW-DF2": 0.25, "RPBE": 0.33, "ωB97M-V": 0.26}], "agreement": {"margin": 0.03, "all methods but CCSD(T) on a cluster and RPBE": {"on_each_member's_sign": {"agree": 2, "disagree": 0}, "on_each_pair's_order": {"agree": 1, "disagree": 0}}, "all methods": {"on_each_member's_sign": {"agree": 2, "disagree": 0}, "on_each_pair's_order": {"agree": 1, "disagree": 0}}, "HSE06-D3(BJ) against r²SCAN+rVV10": {"on_each_member's_sign": {"agree": 2, "disagree": 0}, "on_each_pair's_order": {"agree": 1, "disagree": 0}, "mean_difference": -0.05, "mean_absolute_difference_as_percent_of_the_mean_size": 23.8, "mean_absolute_difference_in_changes_between_members_as_percent_of_their_mean_size": 0.0}, "rev-vdW-DF2 against r²SCAN+rVV10": {"on_each_member's_sign": {"agree": 2, "disagree": 0}, "on_each_pair's_order": {"agree": 1, "disagree": 0}, "mean_difference": -0.025, "mean_absolute_difference_as_percent_of_the_mean_size": 11.9, "mean_absolute_difference_in_changes_between_members_as_percent_of_their_mean_size": 7.1}, "ωB97M-V against r²SCAN+rVV10": {"on_each_member's_sign": {"agree": 2, "disagree": 0}, "on_each_pair's_order": {"agree": 1, "disagree": 0}, "mean_difference": -0.02, "mean_absolute_difference_as_percent_of_the_mean_size": 9.5, "mean_absolute_difference_in_changes_between_members_as_percent_of_their_mean_size": 0.0}, "CCSD(T) on a cluster against r²SCAN+rVV10": {"on_each_member's_sign": {"agree": 2, "disagree": 0}, "on_each_pair's_order": {"agree": 1, "disagree": 0}, "mean_difference": -0.06, "mean_absolute_difference_as_percent_of_the_mean_size": 28.6, "mean_absolute_difference_in_changes_between_members_as_percent_of_their_mean_size": 28.6}, "RPBE against r²SCAN+rVV10": {"on_each_member's_sign": {"agree": 2, "disagree": 0}, "on_each_pair's_order": {"agree": 1, "disagree": 0}, "mean_difference": 0.05, "mean_absolute_difference_as_percent_of_the_mean_size": 23.8, "mean_absolute_difference_in_changes_between_members_as_percent_of_their_mean_size": 0.0}}}]}